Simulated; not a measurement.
{"formula": "Zn2GaO2N", "space_group": "Cmc2_1", "property": "point defect", "of": {"defect": "C on N's site"}, "method": {"name": "HSE06 supercell at one k-point, with the atoms held where r²SCAN left them after a search in PBEsol, and corrected for its size", "program": "VASP 6.6.1, with our DFT code for the band gap and the permittivities, and pydefect 0.10.1 for the correction", "known_error": "Only two deep acceptors' levels were checked, which were 0.06 and 0.13 eV deeper than measured."}, "notes": ["Charges from +1 to −1 were calculated, in a supercell of 72 atoms whose images lie 9.6 Å apart. There, at one mean-value k-point, away from Γ, VASP relaxed eight defect structures with PBEsol, and then, with r²SCAN, the best at each charge that the defect held. A relaxation stops, often at its first step in the second functional, once it is predicted to gain under 4 meV more in the first or 8 meV in the second, and that gain is counted. One that runs out of steps may have up to 50 meV left. The size correction (after Kumagai and Oba) uses a static permittivity of 9.2 to 10.6 by axis.", "Each charge's spin was chosen at a k-point that splits degenerate levels, and in PBEsol unless another came close there, so a higher one may be the true one. Only the nearest neighbours are listed, so longer bonds may be left out.", "The remaining notes are on the crystal's structure and ground state.", "The gap of an oxide of Zn, Cd, In or tetravalent Sn in r²SCAN is often half the real one."], "caution": "Some of these results are doubtful; see the notes after them.", "values": {"host_band_gap_eV": 2.64, "stable_charges": [1, 0, -1], "transition_levels": [{"charges": "+1/0", "above_valence_band_eV": 0.65, "below_conduction_band_eV": 1.99}, {"charges": "0/-1", "above_valence_band_eV": 1.76, "below_conduction_band_eV": 0.87}]}, "structure": {"cell": {"a": 9.607, "b": 5.59, "c": 5.229}, "sites": [["Zn", "8b", 0.1613, 0.1707, 0], ["Ga", "4a", 0, 0.3443, 0.4941], ["O", "8b", 0.1602, 0.1729, 0.6118], ["N", "4a", 0, 0.3433, 0.1331]], "relaxed_in": "r²SCAN", "starting_structure": "a calculated one from the Alexandria database"}, "ground_state": {"method": "r²SCAN", "program": "our DFT code", "energy_above_hull_meV_per_atom": 18, "magnetic_order": "none"}, "notes_on_the_results": {"notes": ["VASP then ran HSE06 on four of the defect's structures and on the perfect cell, with the atoms held. Those are the states that were stable in r²SCAN or might become so, and the hybrid hasn't tested any other charge. The valence-band top is the perfect cell's highest level, moved by r²SCAN's step from its k-point to the true top, and the gap of 2.6 eV is HSE06's by our DFT code.", "As the Fermi level rises through the gap, the defect's charge goes from +1 to 0, then −1. (+1/0) lies 0.65 eV above the valence-band top and 1.99 eV below the conduction-band bottom. (0/−1) lies 1.76 eV above the valence-band top and 0.87 eV below the conduction-band bottom.", "Counting from the valence-band top, the study from r²SCAN's energies, in the same gap, has (+1/0) at 0.82 eV; (0/−1) at 1.84 eV.", "At a charge of −1, it has 2 Ga at 1.89 Å and 2 Zn at 1.93 Å, where N had 2 Ga at 1.89 Å and 2 Zn at 1.95 Å. At a charge of 0, with one unpaired electron and 49% of the atoms' spin on one C, it has 2 Ga at 1.93 Å and 2 Zn at 1.99 to 2.02 Å, where N had 2 Ga at 1.89 Å and 2 Zn at 1.95 Å. At a charge of +1, with two unpaired electrons and 46% of the atoms' spin on one C, it has 2 Ga at 1.98 Å and 2 Zn at 2.06 Å, where N had 2 Ga at 1.89 Å and 2 Zn at 1.95 Å.", "HSE06 often makes so wide a gap too narrow, by a few tenths of an eV or, in the widest, by over 2 eV, so levels may lie further from one edge or both than is given, and one just inside the true gap may be missed."]}, "run_times": {"this_property": ["Our DFT code, r²SCAN single point (12 atoms, 72 k-points): 18 s on 4 vCPUs (AMD EPYC 7R43).", "Our DFT code, HSE06 single point (12 atoms, 64 k-points): 21 s on 16 vCPUs (AMD EPYC).", "Our DFT code, r²SCAN single point with band energies (12 atoms, 126 k-points, bands at 4 k-points): 10 s on 4 vCPUs (Intel Xeon Platinum 8375C).", "Our DFT code, r²SCAN DFPT Γ-point phonons, permittivity and Born charges with their ground state (12 atoms, 5×5×5 k-mesh, further k-points of its own for the field's response): 4.1 min on 4 vCPUs (Intel Xeon Platinum 8488C).", "pydefect, finite-size charge corrections, 15 runs: 2 to 3 s each on 4 vCPUs (AMD EPYC), summing to 42 s.", "Its runs, timed or not, include those on the perfect crystal, and the semilocal search for the defect's structures."]}}